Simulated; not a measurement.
{"formula": "TlCdMnCl5", "space_group": "C2/c", "property": "orbital make-up of the electronic states", "method": {"name": "r²SCAN+U+rVV10 (U = 1.7 eV on Mn), with Löwdin's projections of the states", "program": "our DFT code", "known_error": "In our tests on eleven compounds of Cr to Ni, VASP's U, which acts on other orbitals than our DFT code's, gave the d states 1 to 9 points more of the valence edge, in one made the lowest empty state another band's, and moved the d states' centre up by up to 0.4 eV and the anion's p down by up to 0.6 in the five where those were compared, while another choice of orbitals often changes a share by 10 to 60% of itself."}, "notes": ["Our DFT code projects the states on free atoms' orbitals, made orthogonal by Löwdin's method, and our own script averages over energy, so counts and shares are approximate.", "A shell's centre is the mean energy of the middle 80% of its filled states, over all its element's atoms, and its marks are the means around their 10% and 90% points. Its count includes its share of the bonds, so a formally empty shell has one too.", "In our tests against measurement (in arXiv:1505.05245 and arXiv:2007.11150), r²SCAN put the d states of Zn and Cd 1.6 to 3.2 eV too high.", "Energies are from the valence-band top, and states are counted down to −12 eV, or −17 for Tl 6s, Tl 6p, Cd 4d and Cl 3p. A shell may have gaps between its marks, so its centre is a mean and needn't be a level. Weight in a distant band can pull a mark far out, and the centre too.", "The U lowers the filled states of the shell that it acts on and raises the empty ones, so these figures depend on its size.", "The shares of the highest filled and the lowest empty state are means over any states that are degenerate with them. Those within 0.3 eV can differ, since a flatter band nearby can outweigh that state.", "These states are calculated without spin–orbit coupling, which would split Tl 6p.", "The remaining notes are on the crystal's structure and ground state.", "In our tests on five chlorides and bromides, the gap in r²SCAN with a U was up to 1.5 eV too narrow.", "r²SCAN+U+rVV10 can choose the wrong magnetic order, or give one to a crystal that really has none."], "caution": "Some of these results are doubtful; see the notes after them.", "values": {"filled_shells": {"Tl 6s": {"electrons_per_atom": 2.0, "centre_eV": -2.77, "lower_mark_eV": -4.3, "upper_mark_eV": -0.2}, "Tl 6p": {"electrons_per_atom": 0.7, "centre_eV": null, "lower_mark_eV": null, "upper_mark_eV": -1.3}, "Cd 4d": {"electrons_per_atom": 10.0, "centre_eV": -7.02, "lower_mark_eV": -7.3, "upper_mark_eV": -6.5}, "Mn 3d": {"electrons_per_atom": 5.2, "centre_eV": -2.51, "lower_mark_eV": -3.9, "upper_mark_eV": -0.5}, "Cl 3p": {"electrons_per_atom": 5.6, "centre_eV": -1.96, "lower_mark_eV": -3.8, "upper_mark_eV": -0.7}}, "shares_within_0.3_eV_of_the_valence_band_top_percent": {"Cl 3p": 64, "Tl 6s": 18, "Mn 3d": 16, "Cd 4d": 1, "the rest": 1}, "shares_within_0.3_eV_of_the_conduction_band_bottom_percent": {"Mn 3d": 14, "Cl 3p": 14, "Tl 6p": 7, "Tl 6s": 1, "the rest": 65}, "shares_of_the_highest_filled_state_percent": {"Cl 3p": 63, "Mn 3d": 18, "Tl 6s": 16, "Cd 4d": 1, "the rest": 1}, "shares_of_the_lowest_empty_state_percent": {"Cl 3p": 14, "Mn 3d": 9, "Tl 6s": 2, "the rest": 76}}, "structure": {"cell": {"a": 8.628, "b": 11.829, "c": 9.249, "beta": 110.88}, "sites": [["Tl", "4e", 0, 0.3471, 0.25], ["Cd", "4a", 0, 0, 0], ["Mn", "4e", 0, 0.6816, 0.25], ["Cl", "4e", 0, 0.0841, 0.25], ["Cl", "8f", 0.1198, 0.2035, 0.6088], ["Cl", "8f", 0.1866, 0.4295, 0.9525]], "relaxed_in": "r²SCAN+U+rVV10 (U = 1.7 eV on Mn)", "starting_structure": "a calculated one from the Alexandria database"}, "ground_state": {"method": "r²SCAN+U+rVV10", "program": "our DFT code", "energy_above_hull_meV_per_atom": 61, "magnetic_order": "antiferromagnetic"}, "notes_on_the_results": {"notes": ["Part of Tl 6p lies far down, among the s bands, which pull its lower mark down to −14.5 eV, and can pull its centre too, which comes out at −5.02 eV, so neither is given as a value.", "The rest of the states lies in shells that aren't named, such as most elements' outer s, or in no orbital, as between the atoms. At the conduction-band bottom it is so large that the named shells are a poor description. Most metals' empty p shells aren't projected on, so their neighbours' counts and shares take in part of that weight."]}, "run_times": {"this_property": ["Our DFT code, r²SCAN+U+rVV10 single point with density of states (32 atoms, 3×3×3 k-mesh, 245-point k-mesh for the density of states, spin-polarised): 4.2 min on 16 vCPUs (Intel Xeon)."]}}